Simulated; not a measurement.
{"formula": "C13H14ClN5", "space_group": "P-1", "property": "relaxed structure and formation energy", "method": {"name": "r²SCAN+rVV10", "program": "dft", "known_error": "On molecular and organic crystals with hydrogen in our tests, none with a Hubbard U, it put 14 formation energies 0.1 eV per atom below their measured enthalpies, and made volumes 5% too small, on average. Its competing phases and elements may have used any of our builds. Put on one zero, their energies agreed within 0.13 meV per atom in nine of ten, but about one magnetic run in fifty ended in another state."}, "notes": ["The hull is built from a list of measured and predicted phases of these elements, in the same method. Most of those were relaxed by a learned potential and then loosely by DFT, which in a few left the potential's cell as it was.", "The formation energy leaves out zero-point energy, which matters with so much hydrogen.", "The cohesive energy is relative to free atoms, and not to free molecules.", "An organic compound can lie far above the hull and still keep, since its bonds change only over high barriers.", "The groups are judged by their atoms' distances, and leave out bonds to metals.", "A label such as C1 counts that element's sites, in the structure's order.", "The formation energy is relative to graphite, H₂ molecules, N₂ molecules and Cl₂ molecules.", "Our list of phases has no other structure of this formula, so none was compared.", "In a crystal of molecules, the gap in r²SCAN+rVV10 was typically 35 to 45% narrower than by G₀W₀ in our tests."], "values": {"formation_energy_eV_per_atom": -0.009, "energy_above_hull_meV_per_atom": 270, "cohesive_energy_eV_per_atom": 4.8, "band_gap_eV": 2.39, "gap_is_direct": true, "least_direct_gap_eV": 2.39, "density_g_per_cm3": 1.55, "volume_Å3_per_atom": 8.93, "magnetic_order": "none", "covalent_groups_of_non_metals_per_formula_unit": {"C13H14ClN5": 1}, "dimensions_of_bonding": 0, "is_polar": false, "nearest_neighbours_Å": {"C–H": 1.08, "C–N": 1.31, "C–Cl": 1.74}, "neighbours": {"C1, C2, C3, C5 and C8": "1 H at 1.08 Å and 2 C at 1.37 to 1.41 Å (C–C–C 117 to 120°)", "C4 and C6": "2 N at 1.34 to 1.38 Å and 1 C at 1.41 Å", "C7, C9, C10 and C12": "2 H at 1.09 to 1.10 Å (107 to 108° apart), 1 N at 1.45 to 1.46 Å and 1 C at 1.51 to 1.52 Å (N–C–C 111 to 112°)", "C11": "1 N at 1.31 Å, 1 C at 1.40 Å (N–C–C 124°) and 1 Cl at 1.74 Å", "C13": "1 H at 1.09 Å, 1 N at 1.33 Å and 1 C at 1.38 Å (N–C–C 124°)", "H1, H2, H3, H4, H5, H6, H7, H8, H9, H10, H11, H12, H13 and H14": "1 C at 1.08 to 1.10 Å", "N1 and N2": "3 C at 1.37 to 1.46 Å", "N3": "2 C at 1.33 and 1.34 Å (118° apart)", "N4 and N5": "1 N at 1.33 Å and 1 C at 1.31 to 1.35 Å (N–N–C 120°)", "Cl": "1 C at 1.74 Å"}, "lowest_mixture_of_other_formulas": [{"formula": "C", "share_of_atoms": 0.379}, {"formula": "NH3", "space_group": "P2_13", "share_of_atoms": 0.364, "formation_energy_eV_per_atom": -0.365, "structure_is_from": "the Materials Project"}, {"formula": "NH4Cl", "space_group": "P-43m", "share_of_atoms": 0.182, "formation_energy_eV_per_atom": -0.706, "structure_is_from": "the Materials Project"}, {"formula": "C3H6N6", "space_group": "P2_1/c", "share_of_atoms": 0.076, "formation_energy_eV_per_atom": -0.23}], "energy_above_that_mixture_meV_per_atom": 270}, "structure": {"cell": {"a": 5.844, "b": 7.854, "c": 13.296, "alpha": 85.87, "beta": 83.64, "gamma": 76.68}, "sites": [["C", "2i", 0.0055, 0.4528, 0.3464], ["C", "2i", 0.0447, 0.0175, 0.6415], ["C", "2i", 0.0673, 0.4529, 0.7393], ["C", "2i", 0.0808, 0.091, 0.1931], ["C", "2i", 0.102, 0.9204, 0.7295], ["C", "2i", 0.1073, 0.5922, 0.188], ["C", "2i", 0.1788, 0.2214, 0.9208], ["C", "2i", 0.1894, 0.9001, 0.3702], ["C", "2i", 0.1973, 0.7228, 0.9179], ["C", "2i", 0.2239, 0.219, 0.0313], ["C", "2i", 0.2483, 0.4117, 0.3558], ["C", "2i", 0.2435, 0.7228, 0.0278], ["C", "2i", 0.3575, 0.9256, 0.2922], ["H", "2i", 0.1193, 0.5895, 0.5965], ["H", "2i", 0.183, 0.0277, 0.5814], ["H", "2i", 0.1934, 0.0873, 0.8982], ["H", "2i", 0.2138, 0.5879, 0.8964], ["H", "2i", 0.2531, 0.422, 0.7505], ["H", "2i", 0.2393, 0.8214, 0.4379], ["H", "2i", 0.2444, 0.3488, 0.0492], ["H", "2i", 0.2627, 0.8524, 0.0461], ["H", "2i", 0.2831, 0.8528, 0.7368], ["H", "2i", 0.3157, 0.2737, 0.875], ["H", "2i", 0.3346, 0.7742, 0.872], ["H", "2i", 0.3873, 0.1246, 0.0442], ["H", "2i", 0.4078, 0.6295, 0.0403], ["H", "2i", 0.456, 0.1309, 0.7015], ["N", "2i", 0.0343, 0.1703, 0.0992], ["N", "2i", 0.0551, 0.6725, 0.0959], ["N", "2i", 0.3082, 0.0187, 0.2061], ["N", "2i", 0.338, 0.5478, 0.2038], ["N", "2i", 0.4062, 0.4571, 0.2878], ["Cl", "2i", 0.3577, 0.2938, 0.4627]], "relaxed_in": "r²SCAN+rVV10", "before_relaxation": {"source": "a measured one from the Crystallography Open Database", "space_group": "P-1", "cell": {"a": 5.912, "b": 8.088, "c": 13.689, "alpha": 83.36, "beta": 83.02, "gamma": 75.17}, "sites": [["C", "2i", 0.0023, 0.4497, 0.3419], ["C", "2i", 0.0455, 0.016, 0.6456], ["C", "2i", 0.0676, 0.4609, 0.744], ["C", "2i", 0.0772, 0.0851, 0.1907], ["C", "2i", 0.1034, 0.9242, 0.7336], ["C", "2i", 0.1071, 0.5861, 0.1859], ["C", "2i", 0.176, 0.2247, 0.9232], ["C", "2i", 0.1857, 0.9044, 0.3678], ["C", "2i", 0.2003, 0.7274, 0.9207], ["C", "2i", 0.2198, 0.2136, 0.0309], ["C", "2i", 0.24, 0.4132, 0.3545], ["C", "2i", 0.2446, 0.7174, 0.0279], ["C", "2i", 0.3513, 0.9253, 0.2911], ["H", "2i", 0.1045, 0.5856, 0.6098], ["H", "2i", 0.1627, 0.0246, 0.5948], ["H", "2i", 0.186, 0.1107, 0.9047], ["H", "2i", 0.2098, 0.6131, 0.9027], ["H", "2i", 0.2248, 0.4314, 0.7563], ["H", "2i", 0.2277, 0.8393, 0.4263], ["H", "2i", 0.2325, 0.3246, 0.0467], ["H", "2i", 0.2553, 0.829, 0.0435], ["H", "2i", 0.2589, 0.8693, 0.7429], ["H", "2i", 0.2957, 0.2701, 0.8822], ["H", "2i", 0.3205, 0.7719, 0.8794], ["H", "2i", 0.3676, 0.1312, 0.0417], ["H", "2i", 0.3934, 0.6361, 0.0387], ["H", "2i", 0.492, 0.1257, 0.6998], ["N", "2i", 0.0306, 0.1619, 0.0966], ["N", "2i", 0.0568, 0.6641, 0.0934], ["N", "2i", 0.3031, 0.0141, 0.2041], ["N", "2i", 0.3336, 0.547, 0.2036], ["N", "2i", 0.3998, 0.4579, 0.2896], ["Cl", "2i", 0.3439, 0.3004, 0.4628]]}}, "measured": ["Measured at an unlisted temperature: a = 5.912 Å, b = 8.088 Å, c = 13.689 Å, α = 83.36°, β = 83.02° and γ = 75.17° (Arslan et al., Acta Crystallographica E, 2010; COD 2224665). The relaxed volume is 5.8% smaller. In the measured cell, the relaxed fractional coordinates put every atom but H within 0.10 Å of its measured place, and every H within 0.24 Å. A measured place of H is often rough, above all where it was found with X-rays, which hardly see H and put it too near the atom that it is bonded to."], "notes_on_the_results": {"notes": ["DFT reaches this structure both by itself and after a learned potential has taken the relaxation's first steps. No distortion of lower symmetry was looked for, except any that an order of spins or orbitals brings, so the crystal may be unstable against one.", "Its volume ends 6% smaller than in the measured structure from which it began. The calculation leaves out thermal and zero-point expansion.", "The strongest bonds, judged by their lengths, form separate C₁₃H₁₄N₅Cl groups, and the shortest contact between those is H–H at 2.27 Å. Between atoms other than H it is C–C at 3.25 Å.", "No moments survive from a start with parallel spins.", "The band gap is direct, at the zone-boundary point k = (0, 0, 0.5). Here k is in the reciprocal axes of the conventional cell."]}, "run_times": {"relaxation_and_ground_state": ["The learned potential PET-MAD, first guess at the structure, which DFT may not use (66 atoms): 62 s on 4 vCPUs (AMD EPYC).", "r²SCAN+rVV10 single point, 2 runs (66 atoms, spin-polarised): 14 s (16 k-points) and 14 s (18 k-points) on 16 vCPUs (AMD EPYC).", "r²SCAN+rVV10 relaxation, 5 runs (66 atoms): from 9 s (18 k-points, 2 steps) to 39 s (16 k-points, 15 steps) on 16 vCPUs (AMD EPYC), summing to 1.9 min.", "r²SCAN+rVV10 single point with band energies, 2 runs (66 atoms, 18 k-points): 11 s (bands at 24 k-points) and 39 s (bands at 109 k-points) on 16 vCPUs (AMD EPYC).", "Together these used 55 vCPU-minutes."]}}